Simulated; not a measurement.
{"formula": "CdGaSbS", "space_group": "R3m", "property": "point defect", "of": {"defect": "In on Cd's site"}, "method": {"name": "HSE06 supercell at one k-point, with the atoms held where r²SCAN+rVV10 left them after a search in PBEsol, and corrected for its size", "program": "VASP 6.6.1, with our DFT code for the band gap and the permittivities, and pydefect 0.10.1 for the correction", "known_error": "Twenty donors' levels were 0.13 eV from measured ones on average, but the eight deeper than 0.1 eV were 0.3 off and the worst 1.2."}, "notes": ["Charges from +1 to −1 were calculated, in a supercell of 48 atoms whose images lie 11.2 Å apart. There, at one mean-value k-point, away from Γ, VASP relaxed eleven defect structures with PBEsol, and then, with r²SCAN+rVV10, the best at each charge that the defect held. A relaxation stops, often at its first step in the second functional, once it is predicted to gain under 4 meV more in the first or 8 meV in the second, and that gain is counted. One that runs out of steps may have up to 50 meV left. The size correction (after Kumagai and Oba) uses a static permittivity of 11.7 to 12.4 by axis.", "Only the nearest neighbours are listed, so longer bonds may be left out.", "A shallow level's depth isn't the hybrid's own, since the model takes its mass and permittivity from the study in r²SCAN.", "The remaining notes are on the crystal's structure and ground state.", "Without spin–orbit coupling, a narrow gap in r²SCAN+rVV10 of a compound of Sb, Te, Hg or Tl can be too wide as well as too narrow.", "With spin–orbit coupling a gap in r²SCAN+rVV10 is usually too narrow, so it needn't be nearer the real one than the gap without."], "values": {"host_band_gap_eV": 0.91, "stable_charges": [1, 0], "transition_levels": [{"charges": "+1/0", "above_valence_band_eV": 0.9, "below_conduction_band_eV": 0.01, "kind": "shallow donor"}]}, "structure": {"cell": {"a": 4.239, "c": 20.65}, "sites": [["Cd", "3a", 0, 0, 0], ["Ga", "3a", 0, 0, 0.489], ["Sb", "3a", 0, 0, 0.8655], ["S", "3a", 0, 0, 0.3762]], "relaxed_in": "r²SCAN+rVV10", "starting_structure": "a calculated one, made by putting other elements into a structure from the Materials Project or the Crystallography Open Database and relaxing it with the learned potential PET-OMat"}, "ground_state": {"method": "r²SCAN+rVV10", "program": "our DFT code", "energy_above_hull_meV_per_atom": 14, "magnetic_order": "none"}, "repeats": [{"of": "the study of a defect in HSE06", "report": ["Our DFT code repeated one HSE06 run for each charge that counts, on the structure that was picked from VASP's runs, with its own PAW files. Counting from the valence-band top, it has (+1/0) shallow, about 0.013 eV from the conduction-band bottom by a hydrogen-like model (shallow, about 0.013 eV from the conduction-band bottom by a hydrogen-like model). VASP's values are in brackets. Any hydrogen-like estimate comes from our DFT code's own mass. The gap, the step from the supercell's k-point to the true valence-band top and the permittivity weren't repeated. Our DFT code's orbitals weren't examined, so VASP's runs decide which states count. A shallow level is a hydrogen-like estimate, and the search for a deeper state wasn't repeated.", "VASP finds no acceptor level, and the states that our DFT code repeated give none."], "run_times": {"this_calculation": ["Our DFT code, HSE06 single point, 4 runs (48 atoms, 1 k-point): from 37 s to 3.4 min (spin-polarised) on 16 vCPUs, summing to 8.2 min.", "pydefect, finite-size charge corrections, 2 runs: 2 s each on 4 vCPUs (AMD EPYC).", "Our DFT code, r²SCAN+rVV10 single point with band energies (4 atoms, 196 k-points, bands at 26 k-points): 11 s on 4 vCPUs (Intel Xeon).", "Together these used 2.2 vCPU-hours."]}}], "notes_on_the_results": {"notes": ["VASP then ran HSE06 on three of the defect's structures and on the perfect cell, with the atoms held. Those are the states that were stable in r²SCAN or might become so, and the hybrid hasn't tested any other charge. The valence-band top is the perfect cell's highest level, moved by r²SCAN's step from its k-point to the true top, and the gap of 0.9 eV is HSE06's by our DFT code. These values leave out spin–orbit coupling, which narrows the ground state's gap by 0.20 eV.", "As the Fermi level rises through the gap, the defect's charge goes from +1 to 0. (+1/0) is shallow: no deeper state of its electron was found, and a hydrogen-like model with a calculated band mass of 0.14 free-electron masses binds it by roughly 0.013 eV. No negative state was found to be stable in the gap (though the crossing (+1/−1) lies only 0.14 eV inside the conduction band).", "Counting from the valence-band top, the study from r²SCAN+rVV10's energies, in the same gap, has (+1/−1) at 0.89 eV.", "At a charge of +1, it has 3 S at 2.56 Å and 1 Sb at 2.78 Å, where Cd had 3 S at 2.60 Å and 1 Sb at 2.78 Å."]}, "run_times": {"this_property": ["Our DFT code, r²SCAN single point, 2 runs (4 atoms): 6 s (108 k-points) and 8 s (392 k-points) on 4 vCPUs (AMD EPYC).", "Our DFT code, r²SCAN single point with band energies, 4 runs (4 atoms): from 5 s (196 k-points, bands at 4 k-points) to 13 s (242 k-points, bands at 150 k-points) on 4 vCPUs (AMD EPYC), summing to 32 s.", "Our DFT code, HSE06 single point with band energies (4 atoms, 196 k-points, bands at 1 k-point): 36 s on 16 vCPUs (AMD EPYC).", "Our DFT code, r²SCAN DFPT Γ-point phonons, permittivity and Born charges with their ground state (4 atoms, 392 k-points, further k-points of its own for the field's response): 1.7 min on 4 vCPUs (AMD EPYC).", "pydefect, finite-size charge corrections, 18 runs: 2 to 3 s each on 4 vCPUs (AMD EPYC), summing to 38 s.", "Its runs, timed or not, include those on the perfect crystal, and the semilocal search for the defect's structures."]}}